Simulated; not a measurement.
{"formula": "YIn", "space_group": "Cmcm", "property": "plasma frequency and Fermi velocity", "method": {"name": "r²SCAN", "program": "The DFT code and BoltzTraP2 26.3.1", "known_error": "In our tests on 28 metals, its plasma frequencies missed the measured ones by 13% in the median and were mostly too high, most of all in the magnets Fe and FeSn, at 1.7 and 2.6 times the measured."}, "notes": ["BoltzTraP2 interpolated the bands from 288 irreducible k-points. The sums over the Fermi surface are at 300 K, without spin–orbit coupling. The plasma frequency is Drude's, unscreened. All electrons are taken to have one mean free path λ, which isn't calculated. Correlations that make electrons heavier are left out.", "These are the figures of the magnetic order that is given, and can change much with that order."], "caution": "The crystal's structure or ground state is in some doubt; see the notes after the results.", "values": {"plasma_frequency_eV": 3.21, "rms_fermi_velocity_1e5_m_per_s": 4.29, "resistivity_times_mean_free_path_1e-16_ohm_m2": 21.5, "lowest_plasma_frequency_eV": 2.59, "highest_plasma_frequency_eV": 3.65, "resistivity_times_mean_free_path_along_best_axis_1e-16_ohm_m2": 16.1, "resistivity_times_mean_free_path_along_worst_axis_1e-16_ohm_m2": 32.1, "spin_polarisation_of_current_percent": 32}, "structure": {"cell": {"a": 4.546, "b": 11.43, "c": 4.36}, "sites": [["Y", "4c", 0, 0.137, 0.25], ["In", "4c", 0, 0.4163, 0.25]], "relaxed_in": "r²SCAN", "starting_structure": "a calculated one from the Alexandria database"}, "ground_state": {"method": "r²SCAN", "program": "dft", "energy_above_hull_meV_per_atom": 0, "magnetic_order": "ferromagnetic", "kind_of_order_is_decided_in_this_method": false}, "notes_on_the_results": {"notes": ["The plasma frequency is 3.65 eV along c, 3.30 along a and 2.59 along b, with a root mean square of 3.21.", "The resistivity times λ is 16.1 × 10⁻¹⁶ Ω m² along c, 21.6 along a and 32.1 along b, with a harmonic mean of 21.5.", "The mean plasma frequency is 2.61 eV for the majority spin and 1.87 eV for the minority spin, which add in squares. In these sums the two spins have 0.41 and 0.20 states per eV and atom, with root-mean-square velocities of 4.25 and 4.38 × 10⁵ m/s. With one relaxation time, the current's spin polarisation is 32%, in favour of the majority spin.", "The remaining notes are on the crystal's structure and ground state.", "The magnetic order is undecided, since the lowest states are too close to rank with confidence. DFT often gives a metal weak moments that the real one lacks, so this one's may not be real."]}, "run_times": {"this_property": ["r²SCAN single point with band energies, 3 runs (4 atoms, 1,944 k-points, spin-polarised): from 15 s (bands at 320 k-points) to 23 s (bands at 288 k-points) on 16 vCPUs (AMD EPYC), summing to 54 s.", "BoltzTraP2, band interpolation and Boltzmann transport, 2 runs (4 atoms, 10 bands): 8 s (125 irreducible k-points) and 8 s (288 irreducible k-points) on 4 vCPUs (AMD EPYC).", "Together these used 15 vCPU-minutes."]}}